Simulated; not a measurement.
{"formula": "C17H15FO3S", "space_group": "P-1", "property": "band gap", "method": {"name": "HSE06, without phonons or spin–orbit coupling, but for the values that name the coupling", "program": "dft", "known_error": "In our tests on crystals of molecules or rare-gas atoms, HSE06's gap was 2 to 4.6 eV narrower than our G₀W₀'s and 3.8 narrower than one measured band gap, though 0.3 above one edge of absorption."}, "notes": ["HSE06's band edges were sought on its k-mesh, at points where the ground state's bands lie at or near their edges, and where its own levels pointed to a narrower gap. So a place that symmetry doesn't fix is usually taken from those bands, and is only rough.", "Coordinates of k are in the reciprocal axes of the conventional cell."], "structure": {"cell": {"a": 7.746, "b": 9.621, "c": 11.281, "alpha": 65.96, "beta": 82.46, "gamma": 67.6}, "sites": [["C", "2i", 0.0689, 0.055, 0.2253], ["C", "2i", 0.0996, 0.1856, 0.3811], ["C", "2i", 0.126, 0.4883, 0.2341], ["C", "2i", 0.1314, 0.0629, 0.3392], ["C", "2i", 0.1766, 0.511, 0.1064], ["C", "2i", 0.1965, 0.5452, 0.3052], ["C", "2i", 0.2015, 0.114, 0.5027], ["C", "2i", 0.2306, 0.17, 0.5917], ["C", "2i", 0.2184, 0.1107, 0.9025], ["C", "2i", 0.2874, 0.9482, 0.5256], ["C", "2i", 0.2975, 0.5934, 0.0477], ["C", "2i", 0.3217, 0.6242, 0.2482], ["C", "2i", 0.3445, 0.0582, 0.7013], ["C", "2i", 0.3696, 0.6459, 0.1208], ["C", "2i", 0.3701, 0.1156, 0.801], ["C", "2i", 0.3989, 0.8339, 0.6336], ["C", "2i", 0.4263, 0.8924, 0.7212], ["H", "2i", 0.003, 0.1766, 0.152], ["H", "2i", 0.032, 1.0065, 0.746], ["H", "2i", 0.0796, 0.1826, 0.8563], ["H", "2i", 0.1214, 0.4665, 0.0517], ["H", "2i", 0.1539, 0.5303, 0.4035], ["H", "2i", 0.1874, 0.9835, 0.1848], ["H", "2i", 0.1666, 0.2975, 0.5776], ["H", "2i", 0.2242, -0.0142, 0.9585], ["H", "2i", 0.2352, 0.1611, 0.9693], ["H", "2i", 0.3346, 0.6164, 0.9475], ["H", "2i", 0.3802, 0.6682, 0.3016], ["H", "2i", 0.3662, 0.2409, 0.7525], ["H", "2i", 0.4615, 0.7062, 0.6488], ["H", "2i", 0.5068, 0.0401, 0.8502], ["H", "2i", 0.5137, 0.8076, 0.8076], ["O", "2i", 0.1299, 0.5519, 0.5958], ["O", "2i", 0.1455, 0.5889, 0.7999], ["O", "2i", 0.2443, 0.9182, 0.4263], ["S", "2i", 0.0361, 0.6098, 0.6954], ["F", "2i", 0.4905, 0.7221, 0.0644]], "relaxed_in": "r²SCAN+rVV10", "starting_structure": "a measured one from the Crystallography Open Database"}, "values": {"band_gap_eV": 4.07, "gap_type": "indirect, but nearly direct", "valence_top_at": "zone-boundary point k = (0.5, 0.5, 0.5)", "conduction_bottom_at": "zone-boundary point k = (0.5, 0.5, 0)", "least_direct_gap_eV": 4.1, "least_direct_gap_at": "near k = (0.45, 0.56, 0.36)", "band_gap_with_spin_orbit_eV": 4.07}, "ground_state": {"method": "r²SCAN+rVV10", "program": "dft", "energy_above_hull_meV_per_atom": 217, "band_gap_eV": 3.36, "magnetic_order": "none"}, "notes_on_the_results": {"notes": ["Spin–orbit coupling doesn't change the gap in r²SCAN on this structure, and so is taken not to change HSE06's.", "The remaining notes are on the crystal's structure and ground state.", "Its volume ends 6% smaller than in the measured structure from which it began. The calculation leaves out thermal and zero-point expansion."]}, "run_times": {"this_property": ["HSE06 single point with band energies (74 atoms, 12 k-points, bands at 9 k-points): 54 s on 32 vCPUs (Intel Xeon).", "r²SCAN single point, 2 runs (74 atoms): 19 s (18 k-points) and 32 s (60 k-points) on 16 vCPUs (Intel Xeon).", "r²SCAN single point with band energies, 3 runs (74 atoms, 18 k-points): from 27 s (bands at 15 k-points) to 59 s (bands at 82 k-points) on 16 vCPUs (Intel Xeon), summing to 2.4 min.", "r²SCAN+SOC single point with band energies (74 atoms, 18 k-points, with a search for the band edges over many further k-points): 49 s on 16 vCPUs (Intel Xeon).", "Together these used 93 vCPU-minutes.", "Of these, the runs added for a study of the band edges with spin–orbit coupling (methods run: r²SCAN, r²SCAN+SOC) used 64 vCPU-minutes.", "A calculation may also rest on runs that weren't added for it."]}}